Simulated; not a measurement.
{"layers_of": "iPr-amd", "formula": "C8H17N2", "series": "Only the coverage changes.", "abbreviations": {"iPr-amd": "N,N'-diisopropylacetamidinate, C8H17N2"}, "face": "CoSi(100)", "about": "Part of a network of reactions for the thermal atomic layer deposition of CoSi on itself. The slab was cut from the crystal at rev-vdW-DF2's lattice (a = 4.419 Å), and is 7.5 Å thick, with its lowest 50% of atoms held and Co and Si outermost. In rev-vdW-DF2 it had the lowest surface energy, by only 1 to 3%, of 29 endings of 6 low-index faces that aren't polar, each in its smallest cell, at chemical potentials midway between those of the film's equilibria with its two neighbouring solids. In rev-vdW-DF2's tests of this slab with Cl, CO and an adatom, a finer k-mesh than the energies' moved an energy of adsorption by up to 0.008 eV (0.5%), a wider cell (where the site was the same) by 0.005 eV (0.3%), and more held layers by 0.01 eV (0.7%), where the percentages are of those energies' mean size. The clean slab has no moment in rev-vdW-DF2, but r²SCAN+rVV10 has a magnetic state that is 20 meV an atom lower, which isn't used.", "method": "Plane-wave PAW DFT in our DFT code. rev-vdW-DF2 made the structures and vibrations, from starts that learned potentials proposed, and r²SCAN+rVV10, optB88-vdW and RPBE are single points on those structures. optB88-vdW is close kin to rev-vdW-DF2, so their agreement shows little. RPBE has no dispersion, so it binds large fragments too weakly, to the slab and to each other. A star marks what is adsorbed. Energies are electronic, with no zero-point energy unless they say so. PET-MAD ran with D3 dispersion. The slab is Co64Si64, with its lowest 64 atoms held, in a cell of 1.56 nm² by 25 Å, with a dipole correction. Its k-mesh is 2×2 shifted for structures and 2×2 shifted for energies, which are extrapolated from a Gaussian smearing of 0.2 eV. Each energy had a search for lower electronic states. rev-vdW-DF2's also tested for a magnet, and the other methods have spin only where it found one. Each layer is the lowest that was found with every copy whole and touching the slab, and with no atom of the slab over about 1.8 Å from its site. It has to repeat with the cell, so an order that doesn't fit is missed. Copies may not come within bonding distance, of about 1.25 single bonds, except by metal, Si or B atoms, or as bare P. Nothing here tests a layer against breaking up, or against a compound of the film. The cell holds only a few copies, and some counts can't pack evenly in it. So where the binding jumps, and by how much, depends on the cell as well as on the ligand. ", "known_errors": ["Against 9 binding energies of H, O and small molecules on Ru, Rh and Ir, derived from measurements, the mean absolute error was 0.33 eV (29% of the mean size) in rev-vdW-DF2, 0.49 (43%) in r²SCAN+rVV10, 0.33 (29%) in optB88-vdW and 0.29 (25%) in RPBE. In rev-vdW-DF2, all of them were too strong. RPBE's error is mostly that of NH₃ and two alkanes, which it binds too weakly or not at all. In rev-vdW-DF2, 7 differences between them of over 0.2 eV (0.61 on average) were 25% off, and 100% had the right sign. So rev-vdW-DF2 missed our pass mark (0.2 eV and 25%, with differences under 50% off and 85% right in sign). Trends between faces are barely tested. No measured case had a halogen, a precursor or a large ligand, or was on Mo or a compound.", "Against the 7 densest layers seen in vacuum on Ru and Rh, the mean absolute error was 0.10 of a layer (17% of the mean size) in rev-vdW-DF2, 0.14 (23%) in r²SCAN+rVV10, 0.10 (17%) in optB88-vdW and 0.08 (14%) in RPBE. Ours end where one more molecule binds by under 30 kT, partly at assumed temperatures, and Cl's and Br's were 56% and 31% too dense in rev-vdW-DF2, though slow sticking may limit the measured ones. Against 2 measured falls of binding with coverage on Ru, the mean absolute error was 0.18 eV (41% of the mean size) in rev-vdW-DF2, 0.15 (34%) in r²SCAN+rVV10, 0.18 (40%) in optB88-vdW and 0.07 (16%) in RPBE. So rev-vdW-DF2 met our pass mark (20% in the layers, and 0.2 eV and 50% in the falls). No measured case was of a large ligand, or on Mo or a compound.", "For 42 random fragments and faces, a search twice as long from another seed differed by 0.010 eV a copy on average over 216 counts (4% of their mean change with coverage), and 0.24 at worst, where no atom of the slab had moved by over 0.8 Å. Where one had, it was 0.037 eV a copy on average over 69 counts (11% of their mean change with coverage), and 0.23 at worst.", "In 54 random cases with no spin in the narrower cells, VASP's r²SCAN+rVV10 gave the changes in a copy's mean energy with coverage within 0.011 eV of this program's on average (2.4% of their mean size), and 0.05 eV at worst."], "search": "At each count the learned potential PET-MAD began 48 to 96 relaxations, of ordered and random arrangements and of changes to the lowest. Another learned potential also ranked the lowest, with short anneals. DFT relaxed up to 5 of each count, and a lower one may exist.", "reaction": "8 CH4(g) + 2 NH3(g) → iPr-amd* + 10.5 H2(g)", "how_to_read": "A further copy's energy is the mean for those added since the row before. Structures have z from the clean slab's highest atom, and leave out H. Distances between copies leave out H.", "clean_face_in_rev-vdW-DF2": {"sides_Å": [[12.5, 0.0], [0.0, 12.5]], "repeats_of_its_smallest_cell": 8, "work_function_eV": 4.79, "highest_atoms_Å": "Si 10.94 6.82 -2.17; Si 4.69 6.82 -2.17; Si 7.82 3.70 -2.17; Si 10.94 0.57 -2.17; Si 1.57 3.70 -2.17; Si 4.69 0.57 -2.17; Si 7.82 9.95 -2.17; Si 1.57 9.95 -2.17; Co 8.74 7.79 -2.16; Co 2.49 7.79 -2.16; Co 5.61 4.66 -2.16; Co 8.73 1.54 -2.16; Co 11.86 4.66 -2.16; Co 2.49 1.54 -2.16; Co 5.61 10.91 -2.16; Co 11.86 10.91 -2.16; Co 7.86 5.62 -0.86; Co 1.61 5.62 -0.86; Co 4.73 2.49 -0.86; Co 7.86 11.87 -0.86; Co 10.98 2.49 -0.86; Co 1.61 11.87 -0.86; Co 4.73 8.74 -0.86; Co 10.98 8.74 -0.86; Si 9.98 4.67 -0.64; Si 3.73 4.67 -0.64; Si 6.86 1.55 -0.64; Si 9.98 10.92 -0.64; Si 0.61 1.55 -0.64; Si 3.73 10.92 -0.64; Si 6.86 7.80 -0.64; Si 0.61 7.80 -0.64; Si 9.47 7.20 0.00; Si 3.22 7.20 0.00; Si 6.35 4.07 0.00; Si 9.47 0.95 0.00; Si 0.10 4.07 0.00; Si 3.22 0.95 0.00; Si 6.35 10.32 0.00; Si 0.10 10.32 0.00; Co 11.59 6.20 -0.07; Co 5.34 6.20 -0.06; Co 8.46 3.08 -0.06; Co 11.59 12.45 -0.06; Co 2.21 3.08 -0.06; Co 5.34 12.45 -0.06; Co 8.46 9.32 -0.06; Co 2.21 9.32 -0.06"}, "layers": [{"copies": 1, "per_nm²": 0.6, "each_further_copy_eV": {"rev-vdW-DF2": 4.66, "r²SCAN+rVV10": 5.39, "optB88-vdW": 4.46, "RPBE": 7.95, "range": "3.49 eV, 62% of their mean size (0.93 eV without RPBE)", "signs": "agree"}, "in_rev-vdW-DF2": {"copies_by_their_bonds": {"N to 1 Co; N to 1 Si": 1}, "bonds_to_the_slab_Å": {"N–Co": "1.94", "N–Si": "1.83"}, "mean_bader_charge_e": -0.67, "work_function_eV": 3.95, "largest_move_of_a_slab_atom_Å": 0.16, "structure_Å": "C 7.42 4.12 4.11; C 7.39 3.76 2.65; N 6.22 3.92 1.96; C 4.88 4.00 2.61; C 4.52 2.75 3.42; C 4.58 5.33 3.30; N 8.47 3.37 1.99; C 9.80 3.24 2.65; C 10.35 4.51 3.31; C 9.90 1.98 3.51"}}, {"copies": 2, "per_nm²": 1.3, "each_further_copy_eV": {"rev-vdW-DF2": 4.64, "r²SCAN+rVV10": 5.36, "optB88-vdW": 4.36, "RPBE": 8.2, "range": "3.84 eV, 68% of their mean size (1.00 eV without RPBE)", "signs": "agree"}, "mean_of_all_copies_eV": {"rev-vdW-DF2": 4.65, "r²SCAN+rVV10": 5.37, "optB88-vdW": 4.41, "RPBE": 8.08}, "in_rev-vdW-DF2": {"copies_by_their_bonds": {"N to 1 Co; N to 1 Si": 2}, "bonds_to_the_slab_Å": {"N–Co": "1.94", "N–Si": "1.84"}, "to_the_nearest_other_copy_Å": "3.76", "mean_bader_charge_e": -0.7, "work_function_eV": 3.44, "largest_move_of_a_slab_atom_Å": 0.17, "structure_Å": "C 4.34 7.22 4.13; C 4.28 6.88 2.66; N 5.35 6.45 2.00; C 6.66 6.19 2.67; C 7.32 7.40 3.33; C 6.63 4.92 3.53; N 3.13 7.10 1.98; C 1.82 7.40 2.63; C 1.25 6.23 3.43; C 1.76 8.76 3.33; C 4.33 0.95 4.14; C 4.28 0.62 2.67; N 5.35 0.19 2.00; C 6.66 -0.07 2.67; C 7.32 1.15 3.33; C 6.63 -1.33 3.53; N 3.12 0.84 1.98; C 1.82 1.15 2.63; C 1.23 -0.02 3.42; C 1.76 2.51 3.34"}}, {"copies": 3, "per_nm²": 1.9, "each_further_copy_eV": {"rev-vdW-DF2": 5.71, "r²SCAN+rVV10": 6.37, "optB88-vdW": 5.36, "RPBE": 10.51, "range": "5.15 eV, 74% of their mean size (1.01 eV without RPBE)", "signs": "agree"}, "mean_of_all_copies_eV": {"rev-vdW-DF2": 5.0, "r²SCAN+rVV10": 5.71, "optB88-vdW": 4.72, "RPBE": 8.89}, "in_rev-vdW-DF2": {"copies_by_their_bonds": {"N to 1 Co; N to 1 Si": 3}, "bonds_to_the_slab_Å": {"N–Co": "1.95 to 1.96", "N–Si": "1.85 to 1.86"}, "to_the_nearest_other_copy_Å": "3.34 to 3.39", "mean_bader_charge_e": -0.73, "work_function_eV": 3.09, "largest_move_of_a_slab_atom_Å": 0.25, "structure_Å": "C 6.64 9.18 4.15; C 6.90 9.37 2.67; N 8.08 9.15 2.10; C 9.21 8.66 2.93; C 9.78 9.71 3.88; C 8.94 7.29 3.54; N 5.87 9.82 1.91; C 4.49 9.96 2.42; C 3.89 8.77 3.18; C 4.25 11.30 3.10; C 1.70 4.49 4.06; C 1.55 4.12 2.60; N 0.36 4.34 1.98; C -0.68 5.20 2.59; C -1.60 4.38 3.48; C -0.17 6.54 3.16; N 2.54 3.56 1.93; C 3.90 3.44 2.52; C 4.51 4.74 3.06; C 4.07 2.26 3.46; C 10.51 0.77 4.22; C 10.48 0.55 2.73; N 11.55 0.13 2.06; C 12.83 -0.17 2.76; C 13.38 0.92 3.68; C 12.85 -1.54 3.44; N 9.35 0.85 2.03; C 8.06 1.20 2.68; C 7.48 0.09 3.56; C 8.03 2.59 3.31"}}, {"copies": 4, "per_nm²": 2.6, "each_further_copy_eV": {"rev-vdW-DF2": 9.83, "r²SCAN+rVV10": 10.39, "optB88-vdW": 9.62, "RPBE": 15.7, "range": "6.08 eV, 53% of their mean size (0.77 eV without RPBE)", "signs": "agree"}, "mean_of_all_copies_eV": {"rev-vdW-DF2": 6.21, "r²SCAN+rVV10": 6.88, "optB88-vdW": 5.95, "RPBE": 10.59}, "in_rev-vdW-DF2": {"copies_by_their_bonds": {"H to 1 Co; N to 1 Co; N to 1 Si": 3, "C to 1 Co; H to 1 Co; N to 1 Co; N to 1 Si": 1}, "bonds_to_the_slab_Å": {"C–Co": "2.34", "H–Co": "1.67 to 1.82", "N–Co": "2.01 to 2.19", "N–Si": "1.86 to 1.88"}, "to_the_nearest_other_copy_Å": "3.04 to 3.24", "mean_bader_charge_e": -0.76, "work_function_eV": 2.64, "largest_move_of_a_slab_atom_Å": 0.4, "structure_Å": "C 9.62 5.48 3.97; C 10.10 6.16 2.70; N 9.26 6.99 2.04; C 8.44 8.01 2.73; C 8.98 9.39 2.36; C 8.28 7.96 4.26; N 11.27 5.83 2.16; C 12.18 4.93 2.92; C 12.44 5.22 4.43; C 11.78 3.46 2.76; C 3.13 -0.94 3.83; C 3.79 -0.22 2.68; N 3.08 0.77 2.09; C 2.31 1.73 2.91; C 2.62 3.11 2.35; C 2.56 1.77 4.43; N 4.93 -0.63 2.14; C 5.68 -1.68 2.88; C 5.91 -1.40 4.39; C 5.15 -3.10 2.67; C 6.36 2.12 3.80; C 6.92 2.90 2.63; N 6.09 3.76 1.99; C 5.36 4.80 2.76; C 6.07 6.12 2.51; C 5.22 4.64 4.28; N 8.09 2.60 2.10; C 8.93 1.61 2.83; C 9.20 1.88 4.32; C 8.45 0.16 2.62; C -0.48 8.71 3.83; C 0.42 9.29 2.75; N -0.09 10.36 2.09; C -0.81 11.36 2.91; C -0.61 12.68 2.22; C -0.35 11.50 4.40; N 1.54 8.73 2.34; C 1.90 7.63 3.28; C 2.84 6.60 2.75; C 2.47 8.15 4.62"}}], "denser_layers": "The search stopped once further copies bound over 3.5 eV more weakly than a lone one on PET-MAD. Beyond 3 in the cell further copies bind over 3.5 eV more weakly than a lone one in rev-vdW-DF2, so those rows are forced packings. A real layer may saturate well before that.", "whether_the_methods_agree_on_further_copies": {"margin_eV": 0.05, "on_each_member's_sign": {"agree": 4, "disagree": 0}, "on_each_pair's_order": {"agree": 5, "disagree": 1}}, "run_times": ["a search for a fragment's layers with the learned potential PET-MAD (236 atoms): 4,004 s on 16 vCPUs (AMD EPYC).", "anneals by molecular dynamics, and relaxations with a learned potential, and not DFT, 4 runs (155 to 236 atoms): 47 to 150 s each on one shared H100.", "relaxations with a learned potential, and not DFT, 4 runs (155 to 236 atoms): 2 to 4 s each on one shared H100.", "rev-vdW-DF2 relaxation of a slab in our DFT code, 18 runs (128 to 236 atoms): 64 to 830 s each on 16 vCPUs (AMD EPYC).", "rev-vdW-DF2 single point on a slab in our DFT code, with a search for lower electronic states, 6 runs (128 to 236 atoms): 55 to 3,015 s each on 16 vCPUs (AMD EPYC).", "r²SCAN+rVV10 single point on a slab in our DFT code, with a search for lower electronic states, 5 runs (128 to 236 atoms): 196 to 472 s each on 16 vCPUs (AMD EPYC).", "optB88-vdW single point on a slab in our DFT code, with a search for lower electronic states, 5 runs (128 to 236 atoms): 55 to 93 s each on 16 vCPUs (AMD EPYC).", "RPBE single point on a slab in our DFT code, with a search for lower electronic states, 5 runs (128 to 236 atoms): 41 to 94 s each on 16 vCPUs (AMD EPYC)."]}